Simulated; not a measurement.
{"formula": "Pd4Zn3In2", "space_group": "C2/m", "property": "electric field gradients and quadrupole couplings", "method": {"name": "r²SCAN", "program": "our DFT code", "known_error": "In our tests on 74 crystals, 83 quadrupole couplings of various elements lay typically 10% from the measured ones, and within 25% four times in five, though small ones can be far off."}, "notes": ["The gradients are for atoms at rest. Vzz is the tensor's principal value of largest size. A coupling is the size of eQVzz/h, for the isotope's tabulated quadrupole moment Q (Stone, IAEA, INDC(NDS)-0833, 2021). A site's number counts its element's sites in the structure's order.", "Spin–orbit coupling is left out, which can move the gradients at and beside In. In our tests it moved some heavy elements' by next to nothing, and Bi's in Bi₂Se₃ by over half."], "caution": "Some of these results are doubtful; see the notes after them.", "structure": {"cell": {"a": 8.357, "b": 4.098, "c": 8.416, "beta": 102.64}, "sites": [["Pd", "4i", 0.0205, 0, 0.3354], ["Pd", "4i", 0.3398, 0, 0.109], ["Zn", "2a", 0, 0, 0], ["Zn", "4i", 0.3479, 0, 0.4424], ["In", "4i", 0.3195, 0, 0.7771]], "relaxed_in": "r²SCAN", "starting_structure": "a calculated one from the Alexandria database"}, "values": {"sites": {"Pd1": {"Vzz_1e21_V_per_m2": -3.44, "asymmetry": 0.62, "isotope": "105Pd", "quadrupole_coupling_size_MHz": 55.0, "highest_NQR_line_MHz": 15.5}, "Pd2": {"Vzz_1e21_V_per_m2": 5.16, "asymmetry": 0.07, "isotope": "105Pd", "quadrupole_coupling_size_MHz": 82.4, "highest_NQR_line_MHz": 24.7}, "Zn1": {"Vzz_1e21_V_per_m2": -2.1, "asymmetry": 0.67, "isotope": "67Zn", "quadrupole_coupling_size_MHz": 6.2, "highest_NQR_line_MHz": 1.73}, "Zn2": {"Vzz_1e21_V_per_m2": -2.01, "asymmetry": 0.85, "isotope": "67Zn", "quadrupole_coupling_size_MHz": 5.93, "highest_NQR_line_MHz": 1.61}, "In": {"Vzz_1e21_V_per_m2": 6.63, "asymmetry": 0.47, "Vzz_axis": "at 81° to its shortest bond (to Pd)", "isotope": "115In", "quadrupole_coupling_size_MHz": 124, "highest_NQR_line_MHz": 20.3}}}, "ground_state": {"method": "r²SCAN", "program": "our DFT code", "energy_above_hull_meV_per_atom": 81, "magnetic_order": "none"}, "notes_on_the_results": {"notes": ["By Löwdin's projections, In's p orbital along the axis of Vzz holds 0.88 electrons, and the two across it 0.90 each on average. These counts move charge from anions to cations, so they compare only between sites with like neighbours, and to about 0.03 electron. In our tests an imbalance of under 0.2 electron followed the gradient poorly.", "The gradient at Pd1 and Pd2 is what is left of large parts that cancel. In our repeats of gradients over 0.3 × 10²¹ V/m² that passed our other checks, our DFT code's and VASP's sizes differed by over a quarter at 3 of 36 sites of Pd and 12 of 55 of Pt.", "At Pd1, Pd2, Zn1 and Zn2, a coarser mesh of k-points may change the gradient by up to a quarter, or by 0.04 × 10²¹ V/m² where it is small.", "Where the asymmetry is near 1, Vzz's sign and axis say little."]}, "run_times": {"this_property": ["Our DFT code, r²SCAN single point with electric field gradients, 2 runs (9 atoms): 13 s (1,296 k-points) and 34 s (2,800 k-points) on 16 vCPUs (AMD EPYC).", "Our DFT code, r²SCAN single point (9 atoms, 648 k-points): 17 s on 16 vCPUs (AMD EPYC).", "Together these used 17 vCPU-minutes."]}}